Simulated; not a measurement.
{"formula": "Nb5Co", "space_group": "Cmmm", "property": "orbital make-up of the electronic states", "method": {"name": "r²SCAN, with Löwdin's projections of the states", "program": "our DFT code", "known_error": "In our tests on 61 crystals, our DFT code and VASP agreed within 0.05 eV on a centre and 1 point on a share nine times in ten, but another choice of orbitals often changes a share by 10 to 60% of itself, and typically moves a centre by 0.1 eV, or by 0.3 for an early metal's d and 0.7 for a metal's p."}, "notes": ["Our DFT code projects the states on free atoms' orbitals, made orthogonal by Löwdin's method, and our own script averages over energy, so counts and shares are approximate.", "A shell's centre is the mean energy of the middle 80% of its filled states, over all its element's atoms, and its marks are the means around their 10% and 90% points. Its count includes its share of the bonds, so a formally empty shell has one too.", "Energies are from the Fermi level, and states are counted down to −12 eV, or −17 for Nb 4d. A shell may have gaps between its marks, so its centre is a mean and needn't be a level. Weight in a distant band can pull a mark far out, and the centre too.", "Densities of states are of both spins, and are converged to about 5%, except beside narrow peaks and in dips. Those at the Fermi level are averaged over about 0.1 eV, so beside a steep edge they take in its tail.", "The rest of the states lies in shells that aren't named, such as most elements' outer s, or in no orbital, as between the atoms. Most metals' empty p shells aren't projected on, so their neighbours' counts and shares take in part of that weight.", "The remaining notes are on the crystal's structure and ground state.", "r²SCAN puts the magnetic metals Cr, Fe and Co too low in energy beside many of their compounds, so one that has been made can seem unstable, most of all where that element is among its competing phases.", "r²SCAN can give a metal moments that are too large, or that the real one lacks, and can choose the wrong order."], "caution": "The crystal's structure or ground state is in some doubt; see the notes after the results.", "values": {"filled_shells": {"Nb 4d": {"electrons_per_atom": 4.3, "centre_eV": -1.9, "lower_mark_eV": -3.7, "upper_mark_eV": -0.4}, "Co 3d": {"electrons_per_atom": 7.7, "centre_eV": -2.43, "lower_mark_eV": -3.8, "upper_mark_eV": -1.0}}, "states_at_the_fermi_level_per_eV_per_atom": 0.89, "mean_states_per_eV_per_atom_in_ranges_from_the_fermi_level": {"−1.5 to 0 eV": 1.28, "−0.3 to 0 eV": 0.95, "0 to 0.3 eV": 0.91, "0 to 1.5 eV": 0.8}, "shares_at_the_fermi_level_percent": {"Nb 4d": 77, "Co 3d": 8, "the rest": 15}, "states_at_the_fermi_level_per_eV_per_atom_of_its_element": {"Nb 4d": 0.83, "Co 3d": 0.44}}, "structure": {"cell": {"a": 4.578, "b": 13.542, "c": 3.262}, "sites": [["Nb", "2a", 0, 0, 0], ["Nb", "4i", 0, 0.3396, 0], ["Nb", "4j", 0, 0.1641, 0.5], ["Co", "2c", 0.5, 0, 0.5]], "relaxed_in": "r²SCAN", "starting_structure": "a calculated one from the Alexandria database"}, "ground_state": {"method": "r²SCAN", "program": "our DFT code", "energy_above_hull_meV_per_atom": 49, "magnetic_order": "ferromagnetic"}, "notes_on_the_results": {"notes": ["Within 1.5 eV of the Fermi level the density of states, per eV and atom and averaged over about 0.1 eV, is highest (1.51) at −1.20 eV. Within 1.5 eV of the Fermi level it is lowest (0.50) at +0.80 eV.", "The remaining notes are on the crystal's structure and ground state.", "A non-collinear magnetic order, of which none was calculated, is likely to be lower."]}, "run_times": {"this_property": ["Our DFT code, r²SCAN single point with density of states (6 atoms, 704 k-points, 4,500-point k-mesh for the density of states, spin-polarised): 59 s on 16 vCPUs (AMD EPYC)."]}}